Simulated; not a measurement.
{"formula": "SrBiO2Br", "space_group": "Cmcm", "property": "shifts of the vibrations at Γ with pressure", "method": {"name": "harmonic modes at Γ, from force constants by perturbation theory in r²SCAN, in cells with 2% less and more volume, with the shape and atoms relaxed", "program": "The DFT code, with our own scripts for the modes and their slopes", "known_error": "In our tests on 14 insulators without moments, half of 62 measured slopes, all under 10 cm⁻¹ per GPa, were met within 0.4, and nine in ten within 1.1."}, "notes": ["A Grüneisen parameter is −d ln ν/d ln V, and a slope is that times the frequency over the bulk modulus, both at zero pressure and 0 K.", "In our tests, two codes' Grüneisen parameters differed by up to 0.15 for lines above 170 cm⁻¹, and mostly by up to 0.4 for those from 90 to 150, and none under 90 was compared. For a line near 90 cm⁻¹ that pressure softens fast, they were −5.9 and −4.4.", "Polar modes are taken at their transverse frequencies.", "The vibrations are calculated without spin–orbit coupling, which can shift them with such heavy atoms.", "The remaining notes are on the crystal's structure and ground state.", "With spin–orbit coupling a gap in r²SCAN is usually too narrow, so it needn't be nearer the real one than the gap without."], "values": {"highest_mode_slope_cm-1_per_GPa": 4.8, "highest_mode_gruneisen_parameter": 0.33, "least_gruneisen_parameter_of_modes_from_50_cm-1": 0.33, "modes": [{"frequency_cm-1": 63, "symmetry": "B3u", "allowed_in": "infrared", "gruneisen_parameter": 4.8, "slope_cm-1_per_GPa": 8.0, "kinetic_energy_and_motion": "Br 80%"}, {"frequency_cm-1": 72, "symmetry": "B1u", "allowed_in": "infrared", "gruneisen_parameter": 3.7, "slope_cm-1_per_GPa": 6.9, "kinetic_energy_and_motion": "Br 77%, Bi 22%"}, {"frequency_cm-1": 76, "symmetry": "Ag", "allowed_in": "Raman", "gruneisen_parameter": 3.3, "slope_cm-1_per_GPa": 6.5, "kinetic_energy_and_motion": "Br 97%"}, {"frequency_cm-1": 83, "symmetry": "B2u", "allowed_in": "infrared", "gruneisen_parameter": 3.0, "slope_cm-1_per_GPa": 6.4, "kinetic_energy_and_motion": "Br 80%, Bi 15%"}, {"frequency_cm-1": 83, "symmetry": "B1g", "allowed_in": "Raman", "gruneisen_parameter": 2.0, "slope_cm-1_per_GPa": 4.3, "kinetic_energy_and_motion": "Bi 48%, Br 46%"}, {"frequency_cm-1": 86, "symmetry": "B1g", "allowed_in": "Raman", "gruneisen_parameter": 0.7, "slope_cm-1_per_GPa": 1.6, "kinetic_energy_and_motion": "Br 53%, Bi 45%"}, {"frequency_cm-1": 92, "symmetry": "B3g", "allowed_in": "Raman", "gruneisen_parameter": 2.0, "slope_cm-1_per_GPa": 4.7, "kinetic_energy_and_motion": "Br 99%"}, {"frequency_cm-1": 102, "symmetry": "B1u", "allowed_in": "infrared", "gruneisen_parameter": 1.0, "slope_cm-1_per_GPa": 2.6, "kinetic_energy_and_motion": "Sr 68%, Bi 22%"}, {"frequency_cm-1": 120, "symmetry": "B1g", "allowed_in": "Raman", "gruneisen_parameter": 0.7, "slope_cm-1_per_GPa": 2.2, "kinetic_energy_and_motion": "Sr 92%"}, {"frequency_cm-1": 120, "symmetry": "B3g", "allowed_in": "Raman", "gruneisen_parameter": 0.9, "slope_cm-1_per_GPa": 2.7, "kinetic_energy_and_motion": "Sr 65%, Bi 33%"}, {"frequency_cm-1": 126, "symmetry": "B2u", "allowed_in": "infrared", "gruneisen_parameter": 1.0, "slope_cm-1_per_GPa": 3.2, "kinetic_energy_and_motion": "Sr 71%, Bi 27%"}, {"frequency_cm-1": 126, "symmetry": "Ag", "allowed_in": "Raman", "gruneisen_parameter": 0.5, "slope_cm-1_per_GPa": 1.5, "kinetic_energy_and_motion": "Sr 52%, Bi 45%"}, {"frequency_cm-1": 169, "symmetry": "B3u", "allowed_in": "infrared", "gruneisen_parameter": 0.9, "slope_cm-1_per_GPa": 3.8, "kinetic_energy_and_motion": "Sr 72%, Bi 26%"}, {"frequency_cm-1": 174, "symmetry": "Ag", "allowed_in": "Raman", "gruneisen_parameter": 0.63, "slope_cm-1_per_GPa": 2.9, "kinetic_energy_and_motion": "Bi 53%, Sr 47%"}, {"frequency_cm-1": 184, "symmetry": "B3g", "allowed_in": "Raman", "gruneisen_parameter": 0.53, "slope_cm-1_per_GPa": 2.6, "kinetic_energy_and_motion": "Bi 65%, Sr 34%"}, {"frequency_cm-1": 215, "symmetry": "B2g", "allowed_in": "Raman", "gruneisen_parameter": 1.48, "slope_cm-1_per_GPa": 8.3, "kinetic_energy_and_motion": "O 100%"}, {"frequency_cm-1": 256, "symmetry": "B1u", "allowed_in": "infrared", "gruneisen_parameter": 1.2, "slope_cm-1_per_GPa": 8.0, "kinetic_energy_and_motion": "O 92%"}, {"frequency_cm-1": 273, "symmetry": "B1g", "allowed_in": "Raman", "gruneisen_parameter": 1.01, "slope_cm-1_per_GPa": 7.2, "kinetic_energy_and_motion": "O 94%"}, {"frequency_cm-1": 310, "symmetry": "B1u", "allowed_in": "infrared", "gruneisen_parameter": 0.95, "slope_cm-1_per_GPa": 7.7, "kinetic_energy_and_motion": "O 93%; stretches Bi–O"}, {"frequency_cm-1": 333, "symmetry": "Au", "allowed_in": "neither Raman nor infrared", "gruneisen_parameter": 0.67, "slope_cm-1_per_GPa": 5.8, "kinetic_energy_and_motion": "O 100%; stretches Bi–O"}, {"frequency_cm-1": 374, "symmetry": "B3u", "allowed_in": "infrared", "gruneisen_parameter": 0.57, "slope_cm-1_per_GPa": 5.6, "kinetic_energy_and_motion": "O 88%; stretches Bi–O"}, {"frequency_cm-1": 403, "symmetry": "B2g", "allowed_in": "Raman", "gruneisen_parameter": 0.41, "slope_cm-1_per_GPa": 4.3, "kinetic_energy_and_motion": "O 100%; stretches Bi–O"}, {"frequency_cm-1": 406, "symmetry": "B2u", "allowed_in": "infrared", "gruneisen_parameter": 0.43, "slope_cm-1_per_GPa": 4.5, "kinetic_energy_and_motion": "O 93%"}, {"frequency_cm-1": 449, "symmetry": "B1g", "allowed_in": "Raman", "gruneisen_parameter": 0.62, "slope_cm-1_per_GPa": 7.3, "kinetic_energy_and_motion": "O 99%; stretches Bi–O"}, {"frequency_cm-1": 483, "symmetry": "B3g", "allowed_in": "Raman", "gruneisen_parameter": 0.57, "slope_cm-1_per_GPa": 7.2, "kinetic_energy_and_motion": "O 99%; stretches Bi–O"}, {"frequency_cm-1": 540, "symmetry": "Ag", "allowed_in": "Raman", "gruneisen_parameter": 0.39, "slope_cm-1_per_GPa": 5.6, "kinetic_energy_and_motion": "O 99%; stretches Bi–O"}, {"frequency_cm-1": 558, "symmetry": "B2u", "allowed_in": "infrared", "gruneisen_parameter": 0.33, "slope_cm-1_per_GPa": 4.8, "kinetic_energy_and_motion": "O 97%; stretches Bi–O"}], "bulk_modulus_GPa": 38, "percent_change_of_axes_for_1_percent_of_volume": {"a": 0.2, "b": 0.67, "c": 0.13}}, "structure": {"cell": {"a": 5.8, "b": 12.925, "c": 5.674}, "sites": [["Sr", "4c", 0, 0.1029, 0.25], ["Bi", "4c", 0, 0.4217, 0.25], ["O", "8e", 0.268, 0, 0], ["Br", "4c", 0, 0.7555, 0.25]], "relaxed_in": "r²SCAN", "starting_structure": "a measured one from the Crystallography Open Database"}, "ground_state": {"method": "r²SCAN", "program": "dft", "energy_above_hull_meV_per_atom": 0, "magnetic_order": "none"}, "notes_on_the_results": {"notes": ["A separate calculation of its harmonic spectrum, by frozen waves, found no imaginary mode at its own wavevectors.", "The remaining notes are on the crystal's structure and ground state.", "Without spin–orbit coupling, a wide gap in r²SCAN of an oxide of Bi is typically within about 10% of the measured edge of absorption."]}, "run_times": {"this_property": ["r²SCAN relaxation in a fixed cell, 6 runs (10 atoms, 200 k-points): from 7 s (1 step) to 12 s (4 steps) on 16 vCPUs (AMD EPYC), summing to 60 s.", "r²SCAN DFPT Γ-point phonons with their ground state, 3 runs (10 atoms, 48 k-points): 13 to 29 s each on 16 vCPUs (Intel Xeon), summing to 60 s.", "Together these used 32 vCPU-minutes."]}}